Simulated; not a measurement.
{"formula": "Y5Pd2In4", "space_group": "Pbam", "property": "Bader charges", "method": {"name": "r²SCAN, with Bader's analysis of the density", "program": "our DFT code", "known_error": "In our tests on over 100 crystals, our DFT code's and VASP's mean charges of an element differed by 0.01 e in the median, and by about 0.3 e at most, in perchlorates, where our DFT code's match a calculation with all the electrons."}, "notes": ["Sites are numbered by element in the order of the structure's list, and are given only where an element's atoms differ by 0.05 e or more.", "A Bader charge is not an oxidation state: in a salt it's usually smaller, and in an alloy it also counts how the atoms share the space.", "Our own script averages the atoms' charges, and gives any maximum of the density on a bond between two like atoms of a non-metal or metalloid to those atoms.", "Electrons between the atoms, as in an electride, count as an atom's unless the density has a maximum there."], "values": {"mean_charges_e": {"Y": 1.54, "Pd": -1.64, "In": -1.11}, "charges_of_unlike_sites_e": {"Y1": 1.41, "Y2": 1.5, "Y3": 1.66, "In1": -0.97, "In2": -1.25}, "mean_basin_volumes_Å3": {"Y": 17.2, "Pd": 26.5, "In": 32.3}}, "structure": {"cell": {"a": 8.063, "b": 18.204, "c": 3.655}, "sites": [["Y", "2a", 0, 0, 0], ["Y", "4g", 0.117, 0.4171, 0], ["Y", "4g", 0.241, 0.2193, 0], ["Pd", "4h", 0.0248, 0.3044, 0.5], ["In", "4h", 0.0786, 0.8497, 0.5], ["In", "4h", 0.2096, 0.5688, 0.5]], "relaxed_in": "r²SCAN", "starting_structure": "a calculated one from the Materials Project"}, "ground_state": {"method": "r²SCAN", "program": "our DFT code", "energy_above_hull_meV_per_atom": 0, "magnetic_order": "none"}, "run_times": {"this_property": ["Our DFT code, r²SCAN single point with Bader charges (22 atoms, 180 k-points): 23 s on 16 vCPUs (AMD EPYC)."]}}